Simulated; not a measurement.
{"formula": "V4Ru5Ge", "space_group": "P4/mmm", "property": "magnetocrystalline anisotropy and orbital moments", "method": {"name": "r²SCAN with spin–orbit coupling, in the projected form, by second variation, summed by tetrahedra", "program": "dft", "known_error": "On 20 ferromagnetic metals in our tests, given their measured structures and orders, it had the measured easy direction for 16 and the anisotropy constant within a factor of two for 10, but another order can reverse its sign. r²SCAN has no unique form for spins that can tilt. On 60 random magnets with small cells, in the DFT code but with smearing, older PAW data and coarser k-meshes, the spin–orbit part in its multicollinear form, which we trust less, differed from the projected form's by a median of 21%, and had the other sign for 6. In the projected form, second variation came within 10% of self-consistent runs for 56 of the 58 of those that had both."}, "notes": ["The anisotropy field is 2K/M, the magnetic hardness is √(K/μ₀M²), and the bound on the energy product is for a coercivity as large as that field.", "The anisotropy is for 0 K, and includes the dipolar energy. We haven't tested the orbital moments against measurements.", "An element's sites are numbered as they come in the structure.", "The remaining notes are on the crystal's structure and ground state.", "r²SCAN can give a metal moments that are too large, or that the real one lacks, and can choose the wrong order."], "caution": "The crystal's structure or ground state is in some doubt; see the notes after the results.", "structure": {"cell": {"a": 2.998, "c": 14.968}, "sites": [["V", "2g", 0, 0, 0.0997], ["V", "2g", 0, 0, 0.2995], ["Ru", "1c", 0.5, 0.5, 0], ["Ru", "2h", 0.5, 0.5, 0.1981], ["Ru", "2h", 0.5, 0.5, 0.4017], ["Ge", "1b", 0, 0, 0.5]], "relaxed_in": "r²SCAN", "starting_structure": "a calculated one from the Alexandria database"}, "values": {"anisotropy_constant_MJ_per_m3": 0.11, "anisotropy_energy_meV_per_magnetic_atom": 0.024, "easy_axis": "c", "direction_is_clear_of_the_k_point_error": true, "anisotropy_field_T": 1.0, "magnetic_hardness_parameter": 1.34, "bound_on_the_energy_product_kJ_per_m3": 16, "spin_magnetisation_T": 0.28, "orbital_moments_μB": {"spins along c": {"V1": -0.009, "V2": 0.005, "Ru1": 0.011, "Ru2": 0.017, "Ru3": 0.005}, "spins along a": {"V1": -0.006, "V2": -0.008, "Ru1": 0.012, "Ru2": 0.015, "Ru3": 0.01}}}, "ground_state": {"method": "r²SCAN", "program": "dft", "energy_above_hull_meV_per_atom": 59, "magnetic_order": "ferromagnetic", "kind_of_order_is_decided_in_this_method": false}, "notes_on_the_results": {"notes": ["Spin–orbit coupling is added to the collinear state by second variation. In r²SCAN the spin moments within atomic spheres are V1 0.82, V2 0.98, Ru1 −0.21, Ru2 −0.16, Ru3 −0.09 μB.", "The easy axis is c. Spins at right angles to it, along a, cost 0.0241 meV per magnetic atom more, so K = 0.115 MJ/m³, to within about 0.027 from the k-points and how they are summed.", "In meV per magnetic atom, the energy along a less that along c is made of +0.0235 from spin–orbit coupling in second variation with smearing, +0.0028 from removing the smearing and −0.0023 from the dipolar fields between the atoms (without a sample's shape). Half the change in each element's spin–orbit energy is V −0.0167, Ru +0.0383, Ge +0.0004. That splits what two elements cause together equally between them, and would add up to the first part if second order were exact.", "Orbital moments are means over a site's atoms, projected on orthogonalised (Löwdin) atomic orbitals, in second variation, and positive where parallel to the atom's spin.", "The dipolar part is summed over the spin density of the run without spin–orbit coupling. It leaves out each atom's field on itself, taking an atom to be all the points that lie nearest to it.", "In its projected form, r²SCAN sees the spin density only along the direction that is being tested, so a tilt of the spins away from that direction has no exchange field.", "The finest k-mesh has 4,056 points. The directions' energies are summed on it by tetrahedra, which have no smearing but converge more slowly with the k-mesh. The density, the spin and orbital moments and the elements' shares have a Gaussian smearing of 0.1 eV. The PAW data and the cutoff, of 495 eV, are the defaults of the DFT code.", "The remaining notes are on the crystal's structure and ground state.", "The magnetic order is undecided, since the lowest states are too close to rank with confidence."]}, "run_times": {"this_property": ["r²SCAN single point (10 atoms, 507 k-points, spin-polarised): 58 s on 4 vCPUs (Intel Xeon).", "NumPy and SciPy, dipolar sum over the spin density: 14 s on 4 vCPUs (Intel Xeon).", "r²SCAN single point with force-theorem magnetic anisotropy, continued from the converged state (10 atoms, 507 k-points, 4,056-point k-mesh for the non-self-consistent bands, spin-polarised): 14 min on 4 vCPUs (Intel Xeon).", "Together these used 61 vCPU-minutes."]}}